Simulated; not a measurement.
{"formula": "PtAu2Zn", "space_group": "P4/mmm", "property": "electric field gradients and quadrupole couplings", "method": {"name": "r²SCAN", "program": "dft", "known_error": "These runs use's own PAW data, which differ from the ground state's."}, "notes": ["The gradients are for atoms at rest. Vzz is the tensor's principal value of largest size. A coupling is the size of eQVzz/h, for the isotope's tabulated quadrupole moment Q (Stone, IAEA, INDC(NDS)-0833, 2021).", "Spin–orbit coupling is left out, which can move the gradients at and beside Pt and Au. In our tests it moved some heavy elements' by next to nothing, and Bi's in Bi₂Se₃ by over half.", "We haven't compared a gradient at Pt with measurement, so the known error doesn't cover it."], "caution": "Some of these results are doubtful; see the notes after them.", "structure": {"cell": {"a": 3.96, "c": 4.053}, "sites": [["Pt", "1a", 0, 0, 0], ["Au", "2e", 0, 0.5, 0.5], ["Zn", "1c", 0.5, 0.5, 0]], "relaxed_in": "r²SCAN", "starting_structure": "a calculated one from the Alexandria database"}, "values": {"sites": {"Pt": {"Vzz_1e21_V_per_m2": -12.5, "asymmetry": 0.0}, "Au": {"Vzz_1e21_V_per_m2": 14.1, "asymmetry": 0.95, "Vzz_axis": "at right angles to c", "isotope": "197Au", "quadrupole_coupling_size_MHz": 186, "highest_NQR_line_MHz": 106}, "Zn": {"Vzz_1e21_V_per_m2": 2.27, "asymmetry": 0.0, "isotope": "67Zn", "quadrupole_coupling_size_MHz": 6.7, "highest_NQR_line_MHz": 2.01}}}, "ground_state": {"method": "r²SCAN", "program": "dft", "energy_above_hull_meV_per_atom": 60, "magnetic_order": "none"}, "notes_on_the_results": {"notes": ["By Löwdin's projections in the DFT code, Au's d orbitals hold 9.74 electrons, and dxy + dx²−y² − (dxz + dyz)/2 − dz² is −0.02, with z along the axis of Vzz. These counts move charge from anions to cations, so they compare only between sites with like neighbours, and to about 0.03 electron. A positive imbalance makes Vzz more positive, but uneven p orbitals, which aren't counted, often outweigh it.", "The gradient at Pt is what is left of large parts that cancel.", "The gradient at Au is less sure than the known error says. Those of linear gold(I) were 11 to 38% too small, and those of square-planar gold(III) up to 1.9 mm/s off, most of all where the measured one is near zero.", "At Pt and Zn, a coarser mesh of k-points may change the gradient by up to a quarter, or by 0.04 × 10²¹ V/m² where it is small.", "Where the asymmetry is near 1, Vzz's sign and axis say little."]}, "run_times": {"this_property": ["r²SCAN single point with electric field gradients (4 atoms, 15,200 k-points): 70 s on 4 vCPUs (Intel Xeon).", "r²SCAN single point with electric field gradients on a coarser k-mesh as a check (4 atoms, 6,300 k-points): 17 s on 4 vCPUs (Intel Xeon).", "r²SCAN single point (4 atoms, 3,168 k-points): 25 s on 4 vCPUs (AMD EPYC).", "Together these used 7.5 vCPU-minutes."]}}